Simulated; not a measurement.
{"formula": "Na2TlAlF6", "space_group": "R3", "property": "effective masses", "method": {"name": "r²SCAN without spin–orbit coupling or phonons, as the bare bands' conductivity masses, averaged over each edge's carriers at 300 K", "program": "The DFT code and BoltzTraP2 26.3.1"}, "notes": ["A carrier's mass is the harmonic mean over directions.", "The distance to the next band is the least at one k-point, among the states within 0.1 eV of the edge.", "Spin–orbit coupling on its heavy atoms can change the masses markedly.", "Coordinates of k are in the reciprocal axes of the conventional cell.", "The remaining notes are on the crystal's structure and ground state.", "Without spin–orbit coupling, the gap in r²SCAN of a halide of Tl or Pb is typically about 10% too narrow.", "With spin–orbit coupling a gap in r²SCAN is usually too narrow, so it needn't be nearer the real one than the gap without."], "caution": "Some of these results are doubtful; see the notes after them.", "structure": {"cell": {"a": 5.646, "c": 15.588}, "sites": [["Na", "3a", 0, 0, 0], ["Na", "3a", 0, 0, 0.4713], ["Tl", "3a", 0, 0, 0.2081], ["Al", "3a", 0, 0, 0.6708], ["F", "9b", 0.0627, 0.7818, 0.5976], ["F", "9b", 0.0812, 0.3802, 0.3987]], "relaxed_in": "r²SCAN", "starting_structure": "a calculated one from the Alexandria database"}, "values": {"electron_mass_mₑ": 0.92, "electron_masses_by_direction_mₑ": {"in the ab plane": 1.0, "along c": 0.78}, "electron_density_of_states_mass_mₑ": 0.9, "effective_density_of_conduction_states_at_300_K_per_cm3": 2.2e+19, "conduction_bottom_at": "zone-boundary point k = (0, 0, 1.5)", "distance_to_the_next_conduction_band_eV": 2.14, "hole_mass_mₑ": 9.0, "hole_masses_by_direction_mₑ": {"in the ab plane": 7.1, "along c": 19}, "hole_density_of_states_mass_mₑ": 27, "effective_density_of_valence_states_at_300_K_per_cm3": 3.5e+21, "valence_top_at": "zone-boundary point k = (0.5, 0, 0.5)", "distance_to_the_next_valence_band_eV": 1.24}, "ground_state": {"method": "r²SCAN", "program": "dft", "energy_above_hull_meV_per_atom": 64, "magnetic_order": "none"}, "notes_on_the_results": {"notes": ["HSE06 puts the valence top near k = (0.27, 0.43, 0.56), so the holes' masses may differ from these."], "on_the_method": {"known_error": "We have no test on bands as narrow as its holes', whose masses depend strongly on the functional, and whose real carriers often hop as small polarons."}}, "run_times": {"this_property": ["r²SCAN single point with band energies, 3 runs (10 atoms, 4×4×4 k-mesh): from 7 s (bands at 1 k-point) to 19 s (bands at 85 k-points) on 4 vCPUs (Intel Xeon), summing to 44 s.", "r²SCAN single point with band energies, 3 runs (10 atoms, 4×4×4 k-mesh): from 11 s to 22 s (both of those: bands at 320 k-points) on 16 vCPUs (Intel Xeon), summing to 46 s.", "BoltzTraP2, band interpolation and Boltzmann transport (10 atoms, 2 bands, 401 irreducible k-points): 5 s on 4 vCPUs (Intel Xeon).", "Together these used 16 vCPU-minutes."]}}